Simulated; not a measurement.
{"formula": "La2IrAgIn", "space_group": "P2_1/m", "property": "Mössbauer parameters", "of": {"nucleus": "193Ir"}, "method": {"name": "r²SCAN", "program": "dft", "known_error": "These runs use's own PAW data, which differ from the ground state's."}, "notes": ["Spin–orbit coupling is left out, which can move the gradients at and beside Ir and In. In our tests it moved some heavy elements' by next to nothing, and Bi's in Bi₂Se₃ by over half."], "structure": {"cell": {"a": 7.811, "b": 4.347, "c": 8.373, "beta": 111.8}, "sites": [["La", "2e", 0.0306, 0.25, 0.2284], ["La", "2e", 0.6519, 0.25, 0.3857], ["Ir", "2e", 0.1087, 0.25, 0.6208], ["Ag", "2e", 0.673, 0.25, 0.8149], ["In", "2e", 0.3442, 0.25, 0.9564]], "relaxed_in": "r²SCAN", "starting_structure": "a calculated one from the Alexandria database"}, "values": {"sites": {"Ir": {"isomer_shift_mm_per_s": 1.95, "quadrupole_splitting_mm_per_s": -6.64, "Vzz_1e21_V_per_m2": -39.5, "asymmetry": 0.75, "Vzz_axis": "towards a neighbouring In"}}}, "ground_state": {"method": "r²SCAN", "program": "dft", "energy_above_hull_meV_per_atom": 49, "magnetic_order": "none"}, "notes_on_the_results": {"notes": ["The parameters are for atoms at rest. Velocities are for the γ ray of 73 keV. The splitting has the sign of eQVzz, for the ground level's tabulated quadrupole moment Q of +751 mb (Stone, IAEA, INDC(NDS)-0833, 2021).", "By Löwdin's projections in the DFT code, Ir's d orbitals hold 8.07 electrons, and dxy + dx²−y² − (dxz + dyz)/2 − dz² is +0.02, with z along the axis of Vzz. These counts move charge from anions to cations, so they compare only between sites with like neighbours, and to about 0.03 electron. A positive imbalance makes Vzz more positive, but uneven p orbitals, which aren't counted, often outweigh it.", "The isomer shift is against Ir metal, from the density at the nucleus by a straight line that is fitted to the measured shifts of 7 sites. So few sites make the known error itself unsure, and five of them are complex ions, which we calculated in salts of our own choice."]}, "run_times": {"this_property": ["r²SCAN single point with electric field gradients (10 atoms, 1,536 k-points): 78 s on 16 vCPUs (Intel Xeon).", "r²SCAN single point with electric field gradients on a coarser k-mesh as a check (10 atoms, 704 k-points): 3.0 min on 4 vCPUs (Intel Xeon).", "r²SCAN single point (10 atoms, 360 k-points): 13 s on 16 vCPUs (AMD EPYC).", "Together these used 36 vCPU-minutes."]}}